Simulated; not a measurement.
{"formula": "AgGa3Al2", "space_group": "C2/m", "property": "relaxed structure and formation energy", "method": {"name": "r²SCAN", "program": "dft", "known_error": "On alloys and other crystals with few anions or none in our tests, it missed measured formation enthalpies by 0.05 eV per atom and volumes by 1.5% on average. Its competing phases and elements may have used any of our builds. Put on one zero, their energies agreed within 0.13 meV per atom in nine of ten, but about one magnetic run in fifty ended in another state."}, "notes": ["The hull is built from a list of measured and predicted phases of these elements, in the same method. Most of those were relaxed by a learned potential and then loosely by DFT, which in a few left the potential's cell as it was.", "In our tests the cohesive energies of 22 transition metals missed by 0.4 eV per atom on average, and a compound carries its elements' errors in proportion.", "The states at the Fermi level are averaged over about 0.1 eV.", "A label such as Ga1 counts that element's sites, in the structure's order.", "The formation energy is relative to fcc Ag, α-Ga and fcc Al.", "Our list of phases has no other structure of this formula, so none was compared."], "values": {"formation_energy_eV_per_atom": 0.094, "energy_above_hull_meV_per_atom": 108, "cohesive_energy_eV_per_atom": 3.0, "band_gap_eV": 0.0, "states_at_fermi_level_per_eV_per_atom": 0.35, "unenhanced_sommerfeld_coefficient_mJ_per_K2_per_mol_of_atoms": 0.83, "density_g_per_cm3": 5.89, "volume_Å3_per_atom": 17.44, "magnetic_order": "none", "dimensions_of_bonding": 3, "is_polar": false, "nearest_neighbours_Å": {"Ga–Ga": 2.64, "Ga–Al": 2.7, "Ag–Al": 2.74}, "neighbours": {"Ag": "3 Al (1 at 2.74 and 2 at 2.87 Å), 5 Ga (2 at 2.81, 2 at 2.83 and 1 at 3.28 Å) and 4 Ag (2 at 2.89 and 2 at 2.97 Å)", "Ga1": "6 Ga at 2.64 to 2.89 Å and 3 Al (1 at 2.70 and 2 at 2.90 Å)", "Ga2": "3 Al (1 at 2.77 and 2 at 2.93 Å), 5 Ga (2 at 2.81, 1 at 2.84 and 2 at 2.89 Å) and 3 Ag (2 at 2.83 and 1 at 3.28 Å)", "Ga3": "2 Al at 2.79 and 2.80 Å, 6 Ga (2 at 2.80, 2 at 2.81 and 2 at 2.89 Å) and 2 Ag at 2.81 Å", "Al1": "4 Ga (1 at 2.70, 1 at 2.77 and 2 at 2.93 Å), 1 Ag at 2.74 Å and 6 Al (2 at 2.75, 2 at 2.84 and 2 at 2.89 Å)", "Al2": "4 Ga (1 at 2.79, 1 at 2.80 and 2 at 2.90 Å), 5 Al (1 at 2.83, 2 at 2.84 and 2 at 2.89 Å) and 2 Ag at 2.87 Å"}, "lowest_mixture_of_other_formulas": [{"formula": "Ga", "share_of_atoms": 0.5}, {"formula": "AgAl", "space_group": "Pmmn", "share_of_atoms": 0.333, "formation_energy_eV_per_atom": -0.043, "structure_is_from": "Alexandria"}, {"formula": "Al", "share_of_atoms": 0.167}], "energy_above_that_mixture_meV_per_atom": 108}, "structure": {"cell": {"a": 17.564, "b": 2.892, "c": 8.767, "beta": 110}, "sites": [["Ag", "4i", 0.1978, 0, 0.0746], ["Ga", "4i", 0.0414, 0, 0.3998], ["Ga", "4i", 0.1788, 0, 0.6887], ["Ga", "4i", 0.4182, 0, 0.1715], ["Al", "4i", 0.1921, 0, 0.3831], ["Al", "4i", 0.429, 0, 0.8606]], "relaxed_in": "r²SCAN", "before_relaxation": {"source": "a calculated one from the Alexandria database", "space_group": "C2/m", "cell": {"a": 18.643, "b": 2.89, "c": 8.631, "beta": 111.49}, "sites": [["Ag", "4i", 0.1884, 0, 0.0489], ["Ga", "4i", 0.0564, 0, 0.4353], ["Ga", "4i", 0.1908, 0, 0.7075], ["Ga", "4i", 0.4291, 0, 0.2074], ["Al", "4i", 0.1919, 0, 0.378], ["Al", "4i", 0.4295, 0, 0.864]]}}, "notes_on_the_results": {"notes": ["DFT reaches this structure both by itself and after a learned potential has taken the relaxation's first steps. No distortion of lower symmetry was looked for, except any that an order of spins or orbitals brings, so the crystal may be unstable against one.", "No moments survive from a start with parallel spins."]}, "run_times": {"relaxation_and_ground_state": ["The learned potential PET-MAD, first guess at the structure, which DFT may not use (12 atoms): 7 s on 4 vCPUs (AMD EPYC).", "r²SCAN single point, 3 runs (12 atoms): from 20 s (40 k-points, spin-polarised) to 23 s (60 k-points, spin-polarised) on 4 vCPUs (Intel Xeon), summing to 64 s.", "r²SCAN single point, 2 runs (12 atoms): 11 s (180 k-points, spin-polarised, light settings) and 15 s (480 k-points) on 16 vCPUs (Intel Xeon).", "r²SCAN relaxation, 5 runs (12 atoms): from 7 s (80 k-points, 2 steps) to 73 s (480 k-points, 7 steps) on 16 vCPUs (Intel Xeon), summing to 2.2 min.", "r²SCAN single point with band energies (12 atoms, 240 k-points, bands at 315 k-points): 25 s on 16 vCPUs (Intel Xeon).", "Together these used 54 vCPU-minutes."]}}